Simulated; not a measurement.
{"formula": "Hf(HPO3)2", "space_group": "P-3", "property": "band gap", "method": {"name": "HSE06, without phonons or spin–orbit coupling, but for the values that name the coupling", "program": "dft"}, "notes": ["HSE06's band edges were sought on its k-mesh, at points where the ground state's bands lie at or near their edges, and where its own levels pointed to a narrower gap. So a place that symmetry doesn't fix is usually taken from those bands, and is only rough.", "The change that spin–orbit coupling makes to the gap is from HSE06 made self-consistent with it.", "Coordinates of k are in the reciprocal axes of the conventional cell."], "structure": {"cell": {"a": 5.382, "c": 5.347}, "sites": [["Hf", "1a", 0, 0, 0], ["H", "2d", "1/3", "2/3", 0.4361], ["P", "2d", "1/3", "2/3", 0.6966], ["O", "6g", 0.1363, 0.3582, 0.78]], "relaxed_in": "r²SCAN+rVV10", "starting_structure": "a calculated one from the Open Quantum Materials Database"}, "values": {"band_gap_eV": 6.97, "gap_type": "indirect", "valence_top_at": "near k = (0, 0, 0.25)", "conduction_bottom_at": "Γ", "least_direct_gap_eV": 7.02, "least_direct_gap_at": "Γ", "band_gap_with_spin_orbit_eV": 6.94, "least_direct_gap_with_spin_orbit_eV": 6.99}, "ground_state": {"method": "r²SCAN+rVV10", "program": "dft", "energy_above_hull_meV_per_atom": 0, "band_gap_eV": 5.74, "band_gap_with_spin_orbit_eV": 5.7, "magnetic_order": "none"}, "notes_on_the_results": {"notes": ["At their nearest, the two edges' k-points lie 0.29 Å⁻¹ apart."], "on_the_method": {"known_error": "In our tests on 19 crystals other than halides to which it gave over 6 eV, HSE06 missed the measured gap, mostly an edge of absorption, by 0.65 eV on average, and was usually too narrow."}}, "run_times": {"this_property": ["HSE06 single point (11 atoms, 4×4×4 k-mesh): 8 s on 16 vCPUs (Intel Xeon).", "HSE06 single point with band energies (11 atoms, 3×3×3 k-mesh, bands at 1 k-point): 9 s on 16 vCPUs (Intel Xeon).", "HSE06+SOC single point with band energies (11 atoms, 3×3×3 k-mesh, bands at 1 k-point): 51 s on 16 vCPUs (Intel Xeon).", "Together these used 18 vCPU-minutes."]}}